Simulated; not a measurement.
{"formula": "Sr3Ga3TaSi2O14", "space_group": "P321", "property": "surface energy and band edges", "of": {"face": "(0 1 -1 1)", "terminations": ["Sr, with O at 0.10 Å beneath it as cut", "O, with Ga at 0.48 Å beneath it as cut"]}, "method": {"name": "r²SCAN on a slab", "program": "dft"}, "notes": ["The cut breaks 12.3 Sr–O (2.51 to 2.92 Å), 2.7 Ga–O (1.83 Å), 1.4 Si–O (1.65 Å) and 1.4 Ta–O (1.98 Å) bonds per nm², for the two new faces together.", "The slab's two sides differ, so its energy and stress are their means, and any pair of numbers is in the order of the terminations.", "The slab is bare and stoichiometric. A learned potential (PET-OMat) chose its cut.", "The values leave out spin–orbit coupling.", "The remaining notes are on the crystal's structure and ground state.", "In a wide-gap oxide of Ti, V, Nb, Ta, Mo or W, the gap in r²SCAN is typically 0 to 15% below the measured edge of absorption, by our tests."], "caution": "Some of these results are doubtful; see the notes after them.", "structure": {"cell": {"a": 8.306, "c": 5.079}, "sites": [["Sr", "3e", 0.4282, 0, 0], ["Ga", "3f", 0.7457, 0, 0.5], ["Ta", "1a", 0, 0, 0], ["Si", "2d", "1/3", "2/3", 0.5357], ["O", "2d", "1/3", "2/3", 0.2214], ["O", "6g", 0.0949, 0.2218, 0.2311], ["O", "6g", 0.167, 0.6927, 0.6692]], "relaxed_in": "r²SCAN", "starting_structure": "a measured one from the Crystallography Open Database", "slab": {"atoms": 115, "thickness_A": 20.7, "surface_cell": {"a": 8.31, "b": 9.74, "gamma": 115.2}}}, "values": {"mean_surface_energy_J_per_m2": null, "ionisation_energy_eV": null, "electron_affinity_eV": null}, "ground_state": {"method": "r²SCAN", "program": "dft", "energy_above_hull_meV_per_atom": 0, "magnetic_order": "none"}, "notes_on_the_results": {"notes": ["As cut, the slab has an electric field inside, from a polar cut or from charge that passes between its sides, and it wasn't relaxed. Another termination of this face needn't have one. Such a field tilts a slab's levels, and makes its energy depend on its thickness. So its figures are unreliable, and none is given as a value."], "on_the_method": {"known_error": "None applies, since it gives no value."}}, "run_times": {"this_property": ["The learned potential PET-OMat, first guess at the structure, which DFT may not use (23 atoms): 11 s on 4 vCPUs (AMD EPYC).", "The learned potential PET-OMat, screening and relaxations of candidate slabs, 4 runs (at most 128 atoms): from 1.7 min (1 face) to 14 min (12 faces) on 16 vCPUs, summing to 20 min.", "r²SCAN relaxation in a fixed cell (46 atoms, 8 k-points, cell with vacuum, 7 steps): 24 s on 16 vCPUs (AMD EPYC).", "r²SCAN single point, 3 runs: from 34 s (23 atoms, 48 k-points) to 3.9 min (23 atoms, 704 k-points) on 4 vCPUs (Intel Xeon 6975P-C), summing to 5.7 min.", "r²SCAN relaxation in a fixed cell, 7 runs (cell with vacuum): from 26 s (69 atoms, 4 k-points, 7 steps) to 10 min (115 atoms, 20 k-points, 6 steps) on 16 vCPUs, summing to 21 min.", "r²SCAN single point, 19 runs: from 22 s (69 atoms, 9 k-points, cell with vacuum) to 12 min (115 atoms, 42 k-points, cell with vacuum) on 16 vCPUs, summing to 86 min.", "r²SCAN single point, 4 runs: from 10 s (23 atoms, 48 k-points) to 48 s (23 atoms, 54 k-points) on 4 vCPUs, summing to 1.7 min.", "r²SCAN single point with band energies, 2 runs (cell with vacuum): 68 s (69 atoms, 12 k-points, bands at 22 k-points) and 13 min (115 atoms, 42 k-points, bands at 17 k-points) on 16 vCPUs (Intel Xeon).", "r²SCAN single point with band energies (23 atoms, 36 k-points, bands at 1 k-point): 25 s on 4 vCPUs (Intel Xeon).", "HSE06 single point with band energies (23 atoms, 36 k-points, bands at 4 k-points): 82 s on 16 vCPUs (Intel Xeon).", "HSE06 single point, 3 runs (cell with vacuum): from 2.0 min (46 atoms, 6 k-points) to 8.3 min (69 atoms, 8 k-points) on 16 vCPUs (Intel Xeon), summing to 17 min.", "Together these used 43 vCPU-hours.", "These runs were for 6 cuts of its faces together."]}}